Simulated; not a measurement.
{"title": "A matched pair for the selective deposition of Mo: MoCl₅, with hexyne as the inhibitor, on Ru(0001) and on SiO₂", "precursor": "MoCl₅ [molybdenum pentachloride]", "inhibitor": "hexyne [3-hexyne]", "co-reactant": "H₂ [hydrogen]", "series": ["Selective deposition: MoCl₅ [molybdenum pentachloride], after hexyne [3-hexyne], on two surfaces. The first is each member in turn, and the second is amorphous SiO₂ with 4.1 OH per nm²", "Selective deposition: each precursor, after hexyne [3-hexyne], on two surfaces. The first is bare Ru(0001), and the second is amorphous SiO₂ with 4.1 OH per nm²", "Selective deposition: MoCl₅ [molybdenum pentachloride], after each inhibitor, on two surfaces. The first is bare Ru(0001), and the second is amorphous SiO₂ with 4.1 OH per nm²"], "method": "Plane-wave PAW DFT, on periodic slabs. Learned potentials quenched any glass and proposed the poses and paths, and r²SCAN+rVV10 refined the lowest, so it gives the structures, bond lengths and charges. The other functionals' energies are single points on those structures, with hybrids only where the slab has a gap. A lower pose or path may exist, and only a few sorts of first reaction were searched. On a layer those were up to three sorts at what is left of the surface, and one attack on the inhibitor.", "known_errors": "Such calculations failed our test of whether they predict a measured selectivity. A kinetic rule, which we fixed beforehand, turned their energies into a call of growth on one surface, on the other, or with no selectivity. It was right for 22 of 50 published cases (44%), where always saying “no selectivity” is right for 25. Of the 25 selective cases it got 6 and had 3 backwards, and it called 9 of the other 25 selective. Where all the functionals agreed it was right for 19 of 38. On 24 further cases it got 11, as does that same guess. This tests the slabs, the energies and that rule together, and says nothing of any one energy's accuracy. The simpler comparisons of rates that are given here weren't tested themselves, and neither they nor the methods' agreement should be read as a forecast of whether or where a film grows. Each surface is one small, ideal patch, which is taken to stay as it is. A rate is that of the most reactive site that was found, however scarce, so a face with few such sites can seem as reactive as one with many. Steps, grain boundaries, dirt, later reactions, the precursor's decomposition in the gas and the growth of nuclei are left out, so a ratio of first steps' rates isn't a film's selectivity. This method's transition states missed our check against measurements: r²SCAN+rVV10 put 18 of 19, mostly of small molecules on silicon and metals, lower against the gas than experiments do, and was off by 0.38 eV on average (76% of their mean size, or 3.7 decades in a rate at 250 °C), and rev-vdW-DF2 by 0.30 eV (59%). A second check judged r²SCAN+rVV10's mean errors by pass marks that we fixed beforehand. Its measurements are mostly of small molecules, and its desorptions mostly of weakly bound ones, near 200 K. The 55 free-energy barriers to desorption from metals were 22% off, mostly too high, which passes, but is no better than guessing one value for all (rev-vdW-DF2 was 30% off, mostly too low, and misses). Without Au and Ag r²SCAN+rVV10's error is 32%, which would miss. The 31 on bare oxides and graphite were 18% off, which passes (rev-vdW-DF2 was 29% off, and misses). The 20 prefactors of desorption were 1.5 decades off, mostly too high, which only just passes, but is no better than guessing one value for all. The 16 free-energy barriers to a first reaction on metals were 26% off, mostly too low, which misses (rev-vdW-DF2 was 26% off, mostly too low, and misses). The 14 free-energy barriers to a layer's decomposition on metals were 51% off, mostly too high, which misses, and is no better than guessing one value for all (rev-vdW-DF2 was 50% off, and misses). The worst was four times too high, in a perfect layer that left its fragments no free site, and 3 more layers gave no value. The 10 chances that a precursor reacts at a collision were 4.2 decades off, too high in 8, which misses, and is no better than guessing one value for all (rev-vdW-DF2 was 4.0 decades off, too high in 8, and misses). About half of those references are our estimates from the dose that saturates a face, whereas the calculation is for its best site. The 12 chances that H₂ or CH₄ reacts at a collision with a metal were 1.6 decades off, too high in 12, which passes (rev-vdW-DF2 was 1.0 decades off, too high in 10, and passes). The 43 full layers' densities were 27% off, which misses. On metals the outcome was right for 42 of 43 molecules that react on heating, and 18 of 27 that leave whole, which misses. Another 5 of its slowest cases hadn't ended. No rate was checked for a precursor of Mo, Ru or Hf, on a native oxide, or for any precursor on a layer. The SiO₂ slab isn't in its lowest form. The values here count from the slab as it was prepared, unless they say otherwise.", "definitions": "Energies are electronic ones, in eV, with no zero-point term. A binding energy, a top and a reaction energy count from the surface and the molecule apart, and are negative where they lie lower. A reaction's top is its highest saddle, or what stands in for one, and its products may lie higher still. Its barrier is that top above the whole molecule's bound state, as it's given. No barrier was searched between that state and the gas or a path's start, so the desorption barrier is taken as the binding's size. A reaction's values are those of the site where its path was followed, and its product may lie lower at another. A table of the fastest reaction's rates takes each method's own fastest at each temperature. But on a layer each reaction's way in from the gas was followed too, and gives the top where it's the harder step. A layer's loss counts from the intact layer, with any co-reactant apart. It's that of one of the better-held molecules, so a weaker one may go sooner, and the last ones later. A method that has no value for it is given r²SCAN+rVV10's in the fates. Those and the uptakes are a freshly dosed layer's, before any co-reactant. A star marks what is bound to the surface, and ·H a molecule or ligand that has taken up a hydrogen.", "rates": {"about": "Rates are by transition-state theory, from each named method's energies on r²SCAN+rVV10's structures, with a value for each temperature. The spread is the range of the methods' logarithms. rev-vdW-DF2 and optB88-vdW are close kin, so their agreement shows little. Gases are ideal, with their translation, rigid rotation, symmetry number and spin. Calculated vibrations are r²SCAN+rVV10's harmonic ones, of the whole molecule and of the surface's light atoms that it engages. A small imaginary one counts as real, and any under 50 cm⁻¹ is raised to that. Vibrations from the clean face are r²SCAN+rVV10's harmonic ones for the same sort of state without the inhibitor, so they leave out any entropy that crowding takes. Estimated vibrations come from a rule of ours, which turns a gas's rigid motions into soft vibrations and is fitted to calculated ones, so their prefactors are only typical ones. On 919 calculated states, most of them outside that fit, it misses the free energy's thermal part by 12% on average (about 13-fold in a rate at 280 °C), and by far more with bulky ligands, so it's shifted to match a like calculated state where there is one. Every site is taken to cover 0.2 nm², to match the calculated one, to ignore its neighbours and to trap each molecule that strikes it while it's empty. Desorption follows from that by detailed balance. “At once” marks a constant over kT/h, about 10¹³ s⁻¹, where this theory fails and no spread is given. A reaction's rate is how fast an unreacted site is converted for good, if that were its only reaction. A product can fall back until its by-product leaves, or until a further step uses it up, which is assumed to take a second. Only the time that a site spends unreacted is counted, so a rate can exceed that step's. A layer's group that leaves as a molecule counts as lost only once it's in the gas. An H atom that splits off an arriving molecule on a metal is assumed not to return. The rate includes the wait for a molecule, so it can't exceed the collisions, and methods that all reach that limit may still differ on the barrier. Tunnelling, other conformers and a weakly bound molecule's free gliding are left out, so the spread isn't the whole error. These are single steps on an ideal face, and not rates of growth.", "celsius": [250, 400, 550], "pressures_Pa": {"precursor": 10, "inhibitor": 100, "co-reactant": 100}}, "surfaces": {"Ru(0001)": {"is": "bare Ru(0001)", "work_function_eV": {"r²SCAN+rVV10": 5.15}}, "SiO₂": {"is": "amorphous SiO₂ with 4.1 OH per nm²", "note": "This is one patch of 1.5 nm² of one glass, whose sites differ from each other and from other patches'. It has strained small rings, and hollows about 5 Å deep.", "slab's_band_edges_from_the_vacuum_eV": {"r²SCAN+rVV10": {"highest_filled": -8.15, "lowest_empty": -1.93}, "HSE06-D3(BJ)": {"highest_filled": -9.09, "lowest_empty": -1.75}}}}, "precursor_on_the_clean_surfaces": {"Ru(0001)": {"whole_molecule": {"shortest_distances_Å": {"its Mo to the face's Ru": 2.47, "its Cl to the face's Ru": 2.39}, "its_most_stretched_bond": "Mo–Cl, by 16%", "bader_charge_of_the_bound_molecule_e": -1.02, "binding_energy_eV": {"r²SCAN+rVV10": -5.96, "rev-vdW-DF2": -5.23, "optB88-vdW": -5.1, "spread": "0.86 eV (14%)"}, "vibrations": "calculated", "desorption": {"log10_prefactor_per_second_at_400_C": 18.1, "log10_rate_constant_per_second": {"r²SCAN+rVV10": [-37.9, -25.4, -17.5], "rev-vdW-DF2": [-30.9, -19.9, -13.0], "optB88-vdW": [-29.7, -19.0, -12.2], "spread": [8.2, 6.4, 5.3]}}}, "fastest_reaction_by_r²SCAN+rVV10_at_400_C": {"equation": "MoCl₅ → MoCl₄* + Cl*", "doubts": ["Some of these results are doubtful; see the notes after them."], "sort": "scission of its Mo–Cl bond", "lengths_at_its_top_Å": {"Mo–Cl, parting": 3.09}, "bader_charge_of_the_gas's_atoms_at_its_end_e": -1.36, "barrier_eV": {"r²SCAN+rVV10": 0.14, "rev-vdW-DF2": 0.15, "optB88-vdW": 0.14, "spread": "0.01 eV (7%)"}, "top_eV": {"r²SCAN+rVV10": -5.82, "rev-vdW-DF2": -5.08, "optB88-vdW": -4.96, "spread": "0.86 eV (15%)"}, "reaction_energy_eV": {"r²SCAN+rVV10": -6.77, "rev-vdW-DF2": -5.88, "optB88-vdW": -5.75, "spread": "1.02 eV (15%)"}, "vibrations": "calculated", "log10_prefactor_per_second_at_400_C": 12.7, "notes_on_the_results": {"doubts": ["Its reaction energy is that of a lower form of the product, to which no way was calculated."]}}, "log10_rate_of_the_fastest_reaction_per_site_per_second": {"r²SCAN+rVV10": [4.1, 4.1, 4.0], "rev-vdW-DF2": [4.1, 4.0, 3.8], "optB88-vdW": [4.1, 4.0, 3.8], "spread": [0.0, 0.1, 0.2]}}, "SiO₂": {"cell": "1.45 nm², 101 atoms before the gas, 1×1 k-points and 540 eV", "whole_molecule": {"shortest_distances_Å": {"its Mo to the face's O": 2.28, "its Cl to the face's H": 2.11}, "bader_charge_of_the_bound_molecule_e": -0.04, "binding_energy_eV": {"r²SCAN+rVV10": -1.08, "rev-vdW-DF2": -0.9, "optB88-vdW": -1.18, "HSE06-D3(BJ)": -1.15, "spread": "0.28 eV (26%)"}, "vibrations": "calculated", "desorption": {"log10_prefactor_per_second_at_400_C": 17.6, "log10_rate_constant_per_second": {"r²SCAN+rVV10": [8.3, 10.4, 11.7], "rev-vdW-DF2": [10.0, 11.7, 12.8], "optB88-vdW": [7.4, 9.7, 11.1], "HSE06-D3(BJ)": [7.6, 9.9, 11.3], "spread": [2.6, 2.0, 1.7]}}}, "fastest_reaction_by_r²SCAN+rVV10_at_400_C": {"equation": "O–H* + MoCl₅ → O–MoCl₄* + HCl", "doubts": ["Some of these results are doubtful; see the notes after them."], "sort": "exchange of its Cl with the face's O–H", "lengths_at_its_top_Å": {"O–H, parting": 1.83, "H–Cl, forming": 1.31, "Mo–O, forming": 1.96}, "barrier_eV": {"r²SCAN+rVV10": 0.66, "rev-vdW-DF2": 0.6, "optB88-vdW": 0.56, "HSE06-D3(BJ)": 0.64, "spread": "0.10 eV (15%)"}, "top_eV": {"r²SCAN+rVV10": -0.41, "rev-vdW-DF2": -0.31, "optB88-vdW": -0.62, "HSE06-D3(BJ)": -0.51, "spread": "0.31 eV (76%)"}, "reaction_energy_with_the_by_product_in_the_gas_eV": {"r²SCAN+rVV10": -0.2, "rev-vdW-DF2": -0.15, "optB88-vdW": -0.4, "HSE06-D3(BJ)": -0.35, "spread": "0.25 eV (125%)"}, "the_same_with_the_product_settled_to_a_lower_form_which_the_rates_do_not_use_eV": {"r²SCAN+rVV10": -0.67, "rev-vdW-DF2": -0.5, "optB88-vdW": -0.65, "HSE06-D3(BJ)": -0.72, "spread": "0.22 eV (33%)"}, "desorption_barrier_of_the_by_product_eV": {"r²SCAN+rVV10": 0.34, "rev-vdW-DF2": 0.31, "optB88-vdW": 0.4, "HSE06-D3(BJ)": 0.37, "spread": "0.09 eV (26%)"}, "vibrations": "calculated", "log10_prefactor_per_second_at_400_C": 13.3, "notes_on_the_results": {"doubts": ["Another proposed path, which might be lower, came to nothing in DFT."]}}, "log10_rate_of_the_fastest_reaction_per_site_per_second": {"r²SCAN+rVV10": [3.1, 2.3, 1.8], "rev-vdW-DF2": [2.2, 1.6, 1.2], "optB88-vdW": [4.1, 3.7, 3.1], "HSE06-D3(BJ)": [3.8, 3.0, 2.4], "spread": [1.9, 2.1, 1.9]}, "other_reactions": [{"equation": "MoCl₅ → MoCl₄* + Cl*", "no_result": "DFT followed it, but its top, its product or its rate was unsound, so its values are left out. As calculated it wasn't clearly faster than those that are given, though it might be."}]}}, "inhibitor_on_the_clean_surfaces": {"Ru(0001)": {"whole_molecule": {"shortest_distances_Å": {"its C to the face's Ru": 2.1}, "its_most_stretched_bond": "C–C, by 18%", "bader_charge_of_the_bound_molecule_e": -0.62, "binding_energy_eV": {"r²SCAN+rVV10": -3.57, "rev-vdW-DF2": -3.21, "optB88-vdW": -3.04, "spread": "0.53 eV (15%)"}, "vibrations": "calculated", "desorption": {"log10_prefactor_per_second_at_400_C": 18.5, "log10_rate_constant_per_second": {"r²SCAN+rVV10": [-15.5, -7.9, -3.1], "rev-vdW-DF2": [-12.0, -5.2, -0.9], "optB88-vdW": [-10.4, -3.9, 0.1], "spread": [5.1, 4.0, 3.2]}}}, "fastest_reaction_by_r²SCAN+rVV10_at_400_C": {"equation": "hexyne → C₆H₉* + H*, by C–H scission", "doubts": ["Some of these results are doubtful; see the notes after them."], "sort": "scission of one of its C–H bonds", "lengths_at_its_top_Å": {"C–H, parting": 1.59}, "bader_charge_of_the_gas's_atoms_at_its_end_e": -0.98, "barrier_eV": {"r²SCAN+rVV10": 0.36, "rev-vdW-DF2": 0.35, "optB88-vdW": 0.42, "spread": "0.07 eV (19%)"}, "top_eV": {"r²SCAN+rVV10": -3.21, "rev-vdW-DF2": -2.86, "optB88-vdW": -2.62, "spread": "0.59 eV (18%)"}, "reaction_energy_eV": {"r²SCAN+rVV10": -3.83, "rev-vdW-DF2": -3.44, "optB88-vdW": -3.21, "spread": "0.62 eV (16%)"}, "vibrations": "calculated", "log10_prefactor_per_second_at_400_C": 13.3, "notes_on_the_results": {"doubts": ["By r²SCAN+rVV10 at 400 °C its H could return within a second, so its rate holds only if that H is carried off.", "Its reaction energy is that of a lower form of the product, to which no way was calculated."]}}, "log10_rate_of_the_fastest_reaction_per_site_per_second": {"r²SCAN+rVV10": [5.4, 5.4, 5.3], "rev-vdW-DF2": [5.4, 5.4, 5.3], "optB88-vdW": [5.4, 5.4, 5.3], "spread": [0.0, 0.0, 0.0]}}}, "inhibitor_layers": {"Ru(0001)": {"form": "a layer of C₆H₉ from hexyne, held by C–Ru bonds (hexyne → C₆H₉* + ½ H₂)", "molecules_in_the_cell": 5, "molecules_per_nm2": 3.2, "height_Å": 4.8, "bonds_to_the_face": {"C–Ru": {"for_each_molecule": 6.4, "mean_Å": 2.18}}, "share_of_the_face_hidden_from_above": 0.94, "widest_opening_from_above_Å": 0.9, "widest_opening_with_one_missing_Å": 1.8, "energy_of_adding_the_first_eV": {"r²SCAN+rVV10": -3.16, "rev-vdW-DF2": -2.88, "optB88-vdW": -2.71, "spread": "0.45 eV (14%)"}, "loss_by_H₂": {"equation": "C₆H₉* + H₂ → hexyne + H*", "doubts": ["Some of these results are doubtful; see the notes after them."], "note": "Its top isn't given, as no sound one was located.", "reaction_energy_with_the_by_product_in_the_gas_eV": {"r²SCAN+rVV10": 1.73, "rev-vdW-DF2": 1.53, "optB88-vdW": 1.47, "spread": "0.26 eV (15%)"}, "vibrations": "calculated", "log10_rate_per_molecule_per_second": {"r²SCAN+rVV10": [-7.6, -3.5, -1.1], "rev-vdW-DF2": [-5.5, -2.1, 0.1], "optB88-vdW": [-4.9, -1.6]}, "notes_on_the_results": {"doubts": ["One of its bonds parts where no saddle was located, so its saddle is that of another stage.", "The layer is crowded, in that its weakest molecule gains 1.7 eV less than a lone one in r²SCAN+rVV10. Any one molecule's loss can relieve that, so a fast loss may only thin the layer."]}}}, "SiO₂": {"form": "a layer of C₆H₁₁ from hexyne, held by C–O bonds, in place of some of the face's H (hexyne + H* → C₆H₁₁*)", "doubts": ["Some of these results are doubtful; see the notes after them."], "molecules_in_the_cell": 5, "molecules_per_nm2": 3.4, "height_Å": 4.4, "bonds_to_the_face": {"C–O": {"for_each_molecule": 1.0, "mean_Å": 1.39}}, "share_of_the_face_hidden_from_above": 0.94, "widest_opening_from_above_Å": 1.2, "widest_opening_with_one_missing_Å": 4.1, "face's_protons_left_in_the_cell": {"O–H": 1}, "energy_of_adding_the_first_eV": {"r²SCAN+rVV10": -1.68, "rev-vdW-DF2": -1.61, "optB88-vdW": -1.79, "HSE06-D3(BJ)": -1.78, "ωB97M-V": -1.64, "spread": "0.18 eV (11%)"}, "notes_on_the_results": {"doubts": ["By r²SCAN+rVV10 this form wouldn't be taken up in 100 s at 100 Pa and then stay for a second, between 100 and 300 °C, so the layer may not form.", "The layer with a hole lies 0.3 eV above the best packing of as many molecules, and one of its face's atoms is 1.6 Å from its place on the clean face. So the hole may be more reactive than a site that was never filled."]}}}, "precursor_on_a_full_layer": {"Ru(0001)": {"cell": "1.57 nm², with 175 atoms in the slab and its layer, 2×2 k-points and a cutoff of 510 eV", "doubts": ["Some of these results are doubtful; see the notes after them."], "not_searched": ["No attack on the inhibitor was searched, since none of the usual sorts suits it and this precursor."], "whole_molecule": {"shortest_distances_Å": {"its Mo to an inhibitor's H": 2.97}, "height_of_its_Mo_above_the_undisturbed_layer's_highest_heavy_atom_Å": 2.4, "bader_charge_of_the_bound_molecule_e": -0.75, "binding_energy_eV": {"r²SCAN+rVV10": -1.66, "rev-vdW-DF2": -1.28, "optB88-vdW": -1.54, "spread": "0.38 eV (23%)"}, "vibrations": "estimated", "desorption": {"log10_prefactor_per_second_at_400_C": 16.8, "log10_rate_constant_per_second": {"r²SCAN+rVV10": [2.2, 5.5, 7.5], "rev-vdW-DF2": [5.8, 8.3, 9.9], "optB88-vdW": [3.4, 6.4, 8.3], "spread": [3.6, 2.8, 2.4]}}}, "fastest_reaction_by_r²SCAN+rVV10_at_400_C": {"equation": "MoCl₅ → MoCl₄* + Cl*", "doubts": ["Some of these results are doubtful; see the notes after them."], "sort": "scission of its Mo–Cl bond", "lengths_at_its_top_Å": {"Mo–Cl, parting": 2.77}, "barrier_eV": {"r²SCAN+rVV10": 0.52, "rev-vdW-DF2": 0.74, "optB88-vdW": 0.73, "spread": "0.22 eV (42%)"}, "top_eV": {"r²SCAN+rVV10": -1.15, "rev-vdW-DF2": -0.55, "optB88-vdW": -0.8, "spread": "0.60 eV (52%)"}, "reaction_energy_eV": {"r²SCAN+rVV10": -1.94, "rev-vdW-DF2": -1.4, "optB88-vdW": -1.58, "spread": "0.54 eV (28%)"}, "vibrations": "from the clean face and estimated", "log10_prefactor_per_second_at_400_C": 11.4, "notes_on_the_results": {"doubts": ["By r²SCAN+rVV10 at 400 °C its product mostly falls back, so its rate rests on the assumed further step, and would be higher if that is quicker.", "Its saddle wasn't followed down to the reactants and the products.", "Its product has a MoCl₄ with no bond to the face or the layer. Whether that would stay wasn't calculated."]}}, "log10_rate_of_the_fastest_reaction_per_site_per_second": {"r²SCAN+rVV10": [1.6, -0.4, -2.9], "rev-vdW-DF2": [-1.7, -4.5, -6.2], "optB88-vdW": [-0.7, -3.1, -5.1], "spread": [3.3, 4.1, 3.3]}, "notes_on_the_results": {"doubts": ["The bound precursor is partly or wholly an ion, with no bond to the face or the layer. Such ions repel, so this binding holds only for about one to a cell, and doesn't show that they would fill the sites. No hybrid checked that transfer of charge, which semilocal functionals tend to overstate."]}}, "SiO₂": "It wasn't calculated, since this layer isn't shown to stay at any of these temperatures, by any of the methods."}, "precursor_on_a_layer_with_one_molecule_missing": {"Ru(0001)": {"cell": "1.57 nm², with 160 atoms in the slab and its layer, 2×2 k-points and a cutoff of 510 eV", "not_searched": ["No further reaction was searched, since in the learned potential the precursor reacts freely with the face itself."], "whole_molecule": {"shortest_distances_Å": {"its Cl to the face's Ru": 2.36, "its Mo to the face's Ru": 2.64}, "height_of_its_Mo_above_the_undisturbed_layer's_highest_heavy_atom_Å": -1.5, "bader_charge_of_the_bound_molecule_e": -1.21, "binding_energy_eV": {"r²SCAN+rVV10": -2.78, "rev-vdW-DF2": -2.14, "optB88-vdW": -2.2, "spread": "0.64 eV (23%)"}, "vibrations": "estimated", "desorption": {"log10_prefactor_per_second_at_400_C": 18.6, "log10_rate_constant_per_second": {"r²SCAN+rVV10": [-7.4, -1.6, 2.1], "rev-vdW-DF2": [-1.3, 3.2, 6.0], "optB88-vdW": [-1.8, 2.8, 5.6], "spread": [6.1, 4.8, 3.9]}}}, "fastest_reaction_by_r²SCAN+rVV10_at_400_C": {"equation": "MoCl₅ → MoCl₄* + Cl*", "doubts": ["Some of these results are doubtful; see the notes after them."], "sort": "scission of its Mo–Cl bond", "lengths_at_its_top_Å": {"Mo–Cl, parting": 3.27}, "barrier_eV": {"r²SCAN+rVV10": 0.53, "rev-vdW-DF2": 0.49, "optB88-vdW": 0.57, "spread": "0.08 eV (15%)"}, "top_eV": {"r²SCAN+rVV10": -2.25, "rev-vdW-DF2": -1.65, "optB88-vdW": -1.63, "spread": "0.62 eV (28%)"}, "reaction_energy_eV": {"r²SCAN+rVV10": -3.92, "rev-vdW-DF2": -3.32, "optB88-vdW": -3.32, "spread": "0.60 eV (15%)"}, "vibrations": "from the clean face and estimated", "log10_prefactor_per_second_at_400_C": 13.2, "notes_on_the_results": {"doubts": ["Its saddle wasn't followed down to the reactants and the products."]}}, "log10_rate_of_the_fastest_reaction_per_site_per_second": {"r²SCAN+rVV10": [4.1, 4.1, 4.0], "rev-vdW-DF2": [4.1, 4.1, 4.0], "optB88-vdW": [4.1, 4.1, 4.0], "spread": [0.0, 0.0, 0.0]}}, "SiO₂": "It wasn't calculated, since this layer isn't shown to stay at any of these temperatures, by any of the methods."}, "comparison": {"about": "These are calculated steps on ideal slabs, and no forecast of whether or where a film grows, even where the methods agree. A rule that we built on such steps called 22 of 50 published cases of selective deposition rightly (44%), where always saying “no selectivity” gets 25. What follows comes from the same states as the rates above. The precursor's uptake is how often an empty site gains it for at least a second. Where the bound molecule stays that long, every collision is assumed to count, less any that a calculated saddle before that state turns back. Otherwise it's the collisions times the chance of its likeliest reaction that leaves its central atom there. It has a range where a product can fall back or carry that atom off, or where the whole molecule, if it ignored its neighbours, would fill most sites but leaves within a second, as the further step that uses that state up takes a second or no time. Where r²SCAN+rVV10 has a by-product leave within that second, its calculated exit is the further step, and gives no range. By our own criterion the inhibitor stays where a lone molecule takes the layer's form within 100 s at 100 Pa, and then can't return to the gas within a second. A form that loses an H to a metal, or an acidic one to a bare metallic nitride's N or a metal's adsorbed O (whose hop to the metal is assumed), stays instead unless it's over 0.2 eV uphill in free energy, with that H adsorbed or gone as H₂ at 0.1 Pa, and always where we lack the H's energy. The layer is then taken to be complete, unless heat removes one of its molecules, or takes one over the top of a scission on a metal (other than a β hydrogen's), within a second, which may only thin it, and the precursor then has no rate. Nor has it where a form that wouldn't last crosses such a top, or loses one of two fragments other than H, sooner than it returns to the gas. Otherwise, where no form stays the surface is taken to be clean, though a few molecules may still break there, and where only another form does, whose layer wasn't calculated, the precursor has no rate. A layer is full by our own cut-off on what a further molecule gains, and a missing molecule's site is as it was before the inhibitor came. Further bonds, cross-links and reactions of a molecule's leftover ligands are left out, and only a few sorts of loss were searched. A form that has given off a by-product is assumed not to return, though on a hydroxylated oxide it might, by taking a neighbouring OH's proton.", "the_inhibitor's_fate": {"Ru(0001)": {"note": "These leave out its decomposition, which has no calculated rate.", "r²SCAN+rVV10": ["stays unless it decomposes", "stays unless it decomposes", "stays unless it decomposes"], "rev-vdW-DF2": ["stays unless it decomposes", "stays unless it decomposes", "stays unless it decomposes"], "optB88-vdW": ["stays unless it decomposes", "stays unless it decomposes", "stays unless it decomposes"]}, "SiO₂": {"r²SCAN+rVV10": ["reacts too slowly to stay", "reacts too slowly to stay", "doesn't stay"], "rev-vdW-DF2": ["reacts too slowly to stay", "reacts too slowly to stay", "doesn't stay"], "optB88-vdW": ["reacts too slowly to stay", "reacts too slowly to stay", "doesn't stay"], "HSE06-D3(BJ)": ["reacts too slowly to stay", "reacts too slowly to stay", "reacts too slowly to stay"], "ωB97M-V": ["reacts too slowly to stay", "reacts too slowly to stay", "reacts too slowly to stay"]}}, "log10_of_the_precursor's_uptake_on_Ru(0001)_over_that_on_SiO₂": {"without the inhibitor": {"r²SCAN+rVV10": [1.0, 1.8, 2.2], "rev-vdW-DF2": [2.0, 2.5, 2.8], "optB88-vdW": [0.0, 0.4, 1.0], "spread": [2.0, 2.1, 1.8]}}, "at_400_C": {"the inhibitor": "By r²SCAN+rVV10, on Ru(0001) the inhibitor stays unless it decomposes, and on SiO₂ it reacts too slowly to stay. On Ru(0001) no rate is given for the layer's loss by heat. On SiO₂ the inhibitor would react in about 10^4.9 s, so a longer dose or a slightly lower barrier would leave some of it.", "without the inhibitor": "By r²SCAN+rVV10, on Ru(0001) the precursor binds by 6.0 eV and stays, and is assumed to be taken up at every collision, which is an upper limit, as any barrier on its way in is left out. On SiO₂ the precursor is taken up by reacting (O–H* + MoCl₅ → O–MoCl₄* + HCl), at about 10^2 s⁻¹. On SiO₂ that reaction may have an easier way than the one that is given, so the rate may be too low. Its calculated uptake is at least tenfold faster on Ru(0001) by r²SCAN+rVV10 and rev-vdW-DF2, but within tenfold on the two by optB88-vdW. It's over 1 s⁻¹ on both by all 3 methods."}}, "run_times": {"about": "Measured hours of all the calculations that this pair draws on, most of which other records share. A card is a GPU.", "programs": ["dft", "dft", "PET-MAD-S 1.6.0", "simple-dftd3 1.7"], "r²SCAN+rVV10": {"core_hours": 1152.08, "card_hours": 1.6}, "rev-vdW-DF2": {"core_hours": 127.06}, "optB88-vdW": {"core_hours": 128.53}, "HSE06-D3(BJ)": {"core_hours": 1.56, "card_hours": 0.15}, "ωB97M-V": {"core_hours": 0.7, "card_hours": 0.16}, "searches, and other runs": {"core_hours": 331.72, "card_hours": 0.18}}}